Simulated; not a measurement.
{"formula": "Dy3GaS6", "space_group": "Cmc2_1", "property": "lattice thermal conductivity", "of": {"temperature_K": 300}, "method": {"name": "the phonons' Boltzmann equation with three-phonon, four-phonon and isotope scattering, and wave-like tunnelling between branches, on forces from r²SCAN", "program": "Our DFT code, phono3py 4.13 and FourPhonon 1.3, with our own scripts for the force constants", "known_error": "In our test of r²SCAN near 300 K on 44 crystals that are bonded in three dimensions, it lay typically 13% above single crystals' measured values and 50% above polycrystals', and one in ten was off by a factor of 2."}, "notes": ["The crystal is taken as perfectly ordered, and any mixing of its elements on one kind of site, as in a solid solution, would usually lower the conductivity, and greatly if their masses differ widely.", "The conductivity is a mean over directions, for the perfect lattice as it is at 0 K, whether or not that survives to this temperature.", "The force constants were fitted to the forces in 70 randomly displaced supercells, with Born charges found by perturbation theory in our DFT code with r²SCAN.", "The strongest bonds set the cubic forces' share, which says little of a loosely held atom.", "The carriers' medians are weighted by the heat that each mode carries, and that of the free path needn't be the product of the other two. These medians follow whichever modes still carry the heat, so more scattering can raise them.", "Branches are counted from the lowest at each wavevector.", "The phonons' mesh has 270 wavevectors, and a listed mode's share of the heat is that of all its equivalent wavevectors together. The modes nearest Γ also stand for the longer waves that the mesh misses, so their shares, and those of the lowest frequencies, depend on the mesh.", "Tunnelling between branches is in the conductivity, and is left out of the shares of the heat and of the medians.", "The 4f levels of Dy, which scatter phonons and hold heat in a real crystal, are left out.", "An element's sites are numbered in the order in which the structure lists them.", "Wavevectors q are in the reciprocal axes of the conventional cell.", "Our tests of these vibrations against measurement had no crystal with a partly filled 4f shell in the core.", "The remaining notes are on the crystal's structure and ground state.", "Dy is calculated as trivalent, with its 4f electrons held in the core, so their moment and levels are left out. Its PAW file is pslibrary's, regenerated with an added f projector that was set by agreement with VASP.", "The gap in r²SCAN is usually too narrow, but the 4f levels that are left out, above all Pr's and Tb's, can really lie inside a wide gap, and make the real one narrower still."], "values": {"conductivity_W_per_m_K": 3.3, "conductivity_by_axis_W_per_m_K": {"a": 3.6, "b": 2.6, "c": 3.8}, "isotopically_pure_conductivity_W_per_m_K": 3.3, "conductivity_in_100_nm_grains_W_per_m_K": 1.9, "conductivity_by_axis_within_one_100_nm_grain_W_per_m_K": {"a": 2.0, "b": 1.6, "c": 2.2}, "frequency_below_which_heat_is_carried_in_100_nm_grains_cm-1": {"50%": 46, "90%": 116}, "percent_of_heat_by_the_lowest_three_branches_in_100_nm_grains": 70, "lattice_thermal_diffusivity_mm2_per_s": 2.0, "isochoric_heat_capacity_MJ_per_m3_K": 1.67, "heat_carriers": {"median_free_path_nm": 68, "median_speed_km_per_s": 2.3, "median_lifetime_ps": 27, "percent_of_heat_capacity_that_carries_half_the_heat": 0.5}, "frequency_below_which_heat_is_carried_cm-1": {"50%": 38, "90%": 85}, "percent_of_heat_by_frequency_cm-1": {"0 to 40": 57, "40 to 60": 25, "60 to 80": 7, "80 to 100": 4, "100 to 120": 2, "120 to 140": 1, "over 140": 4}, "percent_of_heat_by_branch": {"1": 20, "2": 32, "3": 31, "4": 3, "5": 2, "6": 1, "7 to 60": 12}, "modes_that_carry_the_most_heat": [{"branch": 3, "at": "q = (1/5, 0, 0)", "equivalent_wavevectors": 2, "frequency_cm-1": 32, "speed_km_per_s": 5.0, "lifetime_ps": 81, "percent_of_heat": 7.0}, {"branch": 3, "at": "q = (0, 0, 1/9)", "equivalent_wavevectors": 2, "frequency_cm-1": 29, "speed_km_per_s": 5.0, "lifetime_ps": 85, "percent_of_heat": 6.4}, {"branch": 2, "at": "q = (1/5, 0, 1/9)", "equivalent_wavevectors": 4, "frequency_cm-1": 25, "speed_km_per_s": 2.8, "lifetime_ps": 90, "percent_of_heat": 4.4}, {"branch": 3, "at": "q = (1/5, 0, 1/9)", "equivalent_wavevectors": 4, "frequency_cm-1": 40, "speed_km_per_s": 4.4, "lifetime_ps": 31, "percent_of_heat": 3.7}, {"branch": 2, "at": "q = (0, 1/3, 1/9)", "equivalent_wavevectors": 4, "frequency_cm-1": 28, "speed_km_per_s": 2.8, "lifetime_ps": 63, "percent_of_heat": 3.7}, {"branch": 2, "at": "q = (1/5, 1/3, 1/9)", "equivalent_wavevectors": 8, "frequency_cm-1": 31, "speed_km_per_s": 2.4, "lifetime_ps": 46, "percent_of_heat": 3.3}, {"branch": 2, "at": "q = (1/5, 1/3, 0)", "equivalent_wavevectors": 4, "frequency_cm-1": 29, "speed_km_per_s": 2.6, "lifetime_ps": 58, "percent_of_heat": 3.0}, {"branch": 3, "at": "q = (0, 1/3, 0)", "equivalent_wavevectors": 2, "frequency_cm-1": 38, "speed_km_per_s": 4.3, "lifetime_ps": 28, "percent_of_heat": 2.7}], "heat_capacity_weighted_anharmonic_linewidth_percent_of_frequency": 1.6, "cubic_forces_at_classical_thermal_displacements_percent_of_harmonic": 18, "four_phonon_percent_of_heat_carrying_phonons_scattering": 5, "tunnelling_percent_of_conductivity": 6}, "structure": {"cell": {"a": 10.668, "b": 13.246, "c": 6.44}, "sites": [["Dy", "4a", 0, 0.0981, 0], ["Dy", "8b", 0.1847, 0.4005, 0.0896], ["Ga", "4a", 0, 0.2992, 0.626], ["S", "4a", 0, 0.2825, 0.2764], ["S", "4a", 0, 0.4593, 0.7704], ["S", "8b", 0.1626, 0.0303, 0.2937], ["S", "8b", 0.1653, 0.2331, 0.8041]], "relaxed_in": "r²SCAN", "starting_structure": "a calculated one from the Materials Project"}, "ground_state": {"method": "r²SCAN", "program": "our DFT code", "energy_above_hull_meV_per_atom": 0, "magnetic_order_without_4f_moments": "none"}, "notes_on_the_results": {"notes": ["The conductivity would be 5% higher without four-phonon scattering, and unchanged in the relaxation-time approximation.", "Our own correction for the longest sound waves, which phono3py's mesh samples poorly, gives 17% of the conductivity.", "The grains' walls are taken to scatter every phonon. The conductivity in grains includes 0.21 W/(m K) of tunnelling, which was calculated again with the walls' scattering added to the modes' widths. The values by axis within one grain include tunnelling.", "Tunnelling isn't calculated again for the mean values without four-phonon scattering and with one isotope of each element, but is held at 0.21 W/(m K).", "By the fitted force constants, the lowest optical mode at Γ is 69 cm⁻¹, with 79% of its kinetic energy on Dy (47% on Dy2 and 32% on Dy1) and 12% on S; and the lowest mode of the waves that double the cell, at q = (1/2, 1/2, 0), is 43 cm⁻¹, moving the atoms mostly along c, with 78% of its kinetic energy on Dy (47% on Dy1 and 31% on Dy2) and 19% on S (13% on S3). A mode can be low because its atoms are heavy, so these shares needn't show which atom is held most loosely.", "A separate calculation of its harmonic spectrum, by frozen waves, found no imaginary mode at its own wavevectors."]}, "run_times": {"this_property": ["Drawing of randomly displaced supercells: 2 s on 4 vCPUs (AMD EPYC).", "Our DFT code, r²SCAN single point, 74 runs: from 12 s (80 atoms, 3 k-points) to 39 s (100 atoms, 2×2×2 k-mesh) on 16 vCPUs (AMD EPYC), summing to 25 min.", "Our DFT code, r²SCAN DFPT permittivity and Born charges with their ground state (20 atoms, 48 k-points, 288-point k-mesh for the field's response in a reduced basis): 5.4 min on 16 vCPUs (AMD EPYC).", "phono3py and FourPhonon, phonon Boltzmann transport with three-phonon scattering and randomly sampled four-phonon processes, after a fit of force constants to given forces (20 atoms, 270 three-phonon q-points): 5.3 min on 16 vCPUs (AMD EPYC).", "Together these used 9.4 vCPU-hours."]}}